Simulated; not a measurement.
{"formula": "Na3Th2PuN6", "space_group": "C2/m", "property": "band gap", "method": {"name": "HSE06, without phonons or spin–orbit coupling", "program": "dft", "known_error": "We have no test on such magnets, and in our tests on four magnetic dioxides of actinides HSE06 missed the measured gap by 0.3 eV on average."}, "notes": ["The least direct gap is taken within one spin.", "Spin–orbit coupling, which is left out, splits a partly filled f shell, and may change this gap markedly.", "Coordinates of k are in the reciprocal axes of the conventional cell.", "The remaining notes are on the crystal's structure and ground state.", "A partly filled 5f shell has several states in r²SCAN, and a calculation can end in one that is up to 0.1 eV per atom above the lowest, with another gap and another ranking of the magnetic orders.", "r²SCAN puts the filled 5f levels of plutonium too high and the empty ones too low, so the real gap may be much wider than r²SCAN's.", "r²SCAN can choose the wrong magnetic order, or give one to a crystal that really has none."], "caution": "The crystal's structure or ground state is in some doubt; see the notes after the results.", "structure": {"cell": {"a": 6.204, "b": 10.814, "c": 6.026, "beta": 109.28}, "sites": [["Na", "2a", 0, 0, 0], ["Na", "4g", 0, 0.3536, 0], ["Th", "4h", 0, 0.1672, 0.5], ["Pu", "2d", 0, 0.5, 0.5], ["N", "4i", 0.2582, 0, 0.6856], ["N", "8j", 0.2086, 0.3519, 0.6886]], "relaxed_in": "r²SCAN", "starting_structure": "a calculated one from the Alexandria database"}, "values": {"band_gap_eV": 1.54, "gap_type": "indirect", "valence_top_at": "Γ", "conduction_bottom_at": "zone-boundary point k = (0, 1, 0)", "least_direct_gap_eV": 1.82, "least_direct_gap_at": "Γ", "band_gap_with_spin_orbit_eV": null}, "ground_state": {"method": "r²SCAN", "program": "dft", "energy_above_hull_meV_per_atom": 59, "band_gap_eV": 0.98, "band_gap_with_spin_orbit_eV": 0.88, "magnetic_order": "ferromagnetic", "kind_of_order_is_decided_in_this_method": false}, "notes_on_the_results": {"notes": ["Both edges belong to the majority spin.", "HSE06 with spin–orbit coupling isn't set up here for magnets. The change that the coupling makes in r²SCAN would leave a gap of 1.44 eV, but what it does to this partly filled shell there needn't hold in HSE06.", "The remaining notes are on the crystal's structure and ground state.", "The ground state's moments on plutonium are the spins alone, without the orbital moments that spin–orbit coupling brings. The real moments on plutonium, and their order, may be quite different, or they may vanish.", "The magnetic order is undecided, since the lowest states are too close to rank with confidence.", "The gap depends on the order: in r²SCAN and on the same k-points, another state, with opposed spins and no net moment, has a gap that is 0.16 eV wider."]}, "run_times": {"this_property": ["HSE06 single point with band energies (12 atoms, 36 k-points, bands at 3 k-points, spin-polarised): 3.0 min on 16 vCPUs (Intel Xeon).", "PBEsol+U single point, 4 runs (12 atoms, 18 k-points, spin-polarised): 15 to 23 s each on 4 vCPUs (Intel Xeon), summing to 73 s.", "PBEsol+U search for the lowest filling of the orbitals (12 atoms, 18 k-points, spin-polarised, light settings): 21 s on 4 vCPUs (Intel Xeon).", "HSE06 single point (12 atoms, 36 k-points, spin-polarised): 1.8 min on 16 vCPUs (Intel Xeon).", "Together these used 84 vCPU-minutes."]}}